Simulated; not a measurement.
{"formula": "YSc2Al2", "space_group": "Cmcm", "property": "relaxed structure and formation energy", "method": {"name": "r²SCAN", "program": "dft", "known_error": "On alloys and other crystals with few anions or none in our tests, it missed measured formation enthalpies by 0.05 eV per atom and volumes by 1.5% on average. Its competing phases and elements may have used any of our builds. Put on one zero, their energies agreed within 0.13 meV per atom in nine of ten, but about one magnetic run in fifty ended in another state."}, "notes": ["A learned potential took the relaxation's first steps, and DFT finished it. No distortion of lower symmetry was looked for, except any that an order of spins or orbitals brings, so the crystal may be unstable against one.", "The hull is built from a list of measured and predicted phases of these elements, in the same method. Most of those were relaxed by a learned potential and then loosely by DFT, which in a few left the potential's cell as it was.", "In our tests the cohesive energies of 22 transition metals missed by 0.4 eV per atom on average, and a compound carries its elements' errors in proportion.", "The states at the Fermi level are averaged over about 0.1 eV.", "A label such as Sc1 counts that element's sites, in the structure's order.", "The formation energy is relative to hcp Y (ferromagnetic in r²SCAN, unlike the real metal; the moments lower that metal by about 40 meV per Y atom), hcp Sc (ferromagnetic in r²SCAN, unlike the real metal; the moments lower that metal by about 40 meV per Sc atom) and fcc Al.", "Our list of phases has no other structure of this formula, so none was compared."], "values": {"formation_energy_eV_per_atom": -0.356, "energy_above_hull_meV_per_atom": 61, "cohesive_energy_eV_per_atom": 4.23, "band_gap_eV": 0.0, "states_at_fermi_level_per_eV_per_atom": 0.62, "unenhanced_sommerfeld_coefficient_mJ_per_K2_per_mol_of_atoms": 1.47, "density_g_per_cm3": 3.5, "volume_Å3_per_atom": 22.06, "magnetic_order": "none", "dimensions_of_bonding": 3, "is_polar": false, "nearest_neighbours_Å": {"Sc–Al": 2.91, "Y–Al": 3.04}, "neighbours": {"Y": "6 Al (4 at 3.04 and 2 at 3.11 Å), 6 Sc (2 at 3.40, 2 at 3.47 and 2 at 3.49 Å) and 2 Y at 3.48 Å", "Sc1": "2 Al at 2.91 Å, 6 Sc (4 at 3.12 and 2 at 3.48 Å) and 4 Y (2 at 3.40 and 2 at 3.47 Å)", "Sc2": "8 Al (2 at 2.94, 2 at 2.98 and 4 at 3.04 Å), 4 Sc (2 at 3.48 and 2 at 3.54 Å) and 2 Y at 3.49 Å", "Al1": "4 Sc (2 at 2.91 and 2 at 2.98 Å) and 4 Y at 3.04 Å", "Al2": "6 Sc (2 at 2.94 and 4 at 3.04 Å) and 2 Y at 3.11 Å"}, "shortest_distances_of_other_pairs_Å": {"Al–Al": 3.35}, "lowest_mixture_of_other_formulas": [{"formula": "Sc2Al", "space_group": "P6_3/mmc", "share_of_atoms": 0.514, "formation_energy_eV_per_atom": -0.376, "structure_is_from": "the Materials Project"}, {"formula": "Y2ScAl3", "space_group": "P6_3/mmc", "share_of_atoms": 0.343, "formation_energy_eV_per_atom": -0.486, "structure_is_from": "our own calculations"}, {"formula": "Y3Al2", "space_group": "I4/mcm", "share_of_atoms": 0.143, "formation_energy_eV_per_atom": -0.4, "structure_is_by_analogy": true}], "energy_above_that_mixture_meV_per_atom": 61}, "structure": {"cell": {"a": 3.475, "b": 25.445, "c": 4.989}, "sites": [["Y", "4c", 0, 0.1455, 0.25], ["Sc", "4c", 0, 0.7635, 0.25], ["Sc", "4c", 0, 0.9505, 0.25], ["Al", "4c", 0, 0.3555, 0.25], ["Al", "4c", 0, 0.5439, 0.25]], "relaxed_in": "r²SCAN", "before_relaxation": {"source": "a calculated one from the Alexandria database", "space_group": "Cmcm", "cell": {"a": 3.473, "b": 25.483, "c": 4.98}, "sites": [["Y", "4c", 0, 0.1463, 0.25], ["Sc", "4c", 0, 0.7639, 0.25], ["Sc", "4c", 0, 0.9513, 0.25], ["Al", "4c", 0, 0.3567, 0.25], ["Al", "4c", 0, 0.5449, 0.25]]}}, "notes_on_the_results": {"notes": ["No lower state came from starting with parallel or opposed spins."]}, "run_times": {"relaxation_and_ground_state": ["The learned potential PET-MAD, first guess at the structure, which DFT may not use (10 atoms): 14 s on 4 vCPUs (Intel Xeon).", "r²SCAN single point, 8 runs (10 atoms): from 9 s (200 k-points, light settings) to 26 s (450 k-points) on 4 vCPUs (AMD EPYC), summing to 2.4 min.", "r²SCAN single point, 4 runs (20 atoms, spin-polarised, light settings): from 12 s (80 k-points) to 34 s (100 k-points) on 16 vCPUs (AMD EPYC), summing to 86 s.", "r²SCAN relaxation (10 atoms, 288 k-points, 5 steps): 12 s on 16 vCPUs (AMD EPYC).", "r²SCAN single point with band energies (10 atoms, 336 k-points, bands at 227 k-points): 9 s on 16 vCPUs (AMD EPYC).", "Together these used 39 vCPU-minutes."]}}